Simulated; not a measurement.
{"formula": "Pb3O5", "space_group": "Cmce", "property": "orbital make-up of the electronic states", "method": {"name": "r²SCAN, with Löwdin's projections of the states", "program": "our DFT code", "known_error": "In our tests on 61 crystals, our DFT code and VASP agreed within 0.05 eV on a centre and 1 point on a share nine times in ten, but another choice of orbitals often changes a share by 10 to 60% of itself, and typically moves a centre by 0.1 eV, or by 0.3 for an early metal's d and 0.7 for a metal's p."}, "notes": ["Our DFT code projects the states on free atoms' orbitals, made orthogonal by Löwdin's method, and our own script averages over energy, so counts and shares are approximate.", "A shell's centre is the mean energy of the middle 80% of its filled states, over all its element's atoms, and its marks are the means around their 10% and 90% points. Its count includes its share of the bonds, so a formally empty shell has one too.", "What a shell has below the lowest energy that is counted, as in the 2s bands of N, O and F, is left out, so its count can be short.", "Energies are from the valence-band top, and states are counted down to −12 eV, or −17 for Pb 6s. A shell may have gaps between its marks, so its centre is a mean and needn't be a level. Weight in a distant band can pull a mark far out, and the centre too.", "The shares of the highest filled and the lowest empty state are means over any states that are degenerate with them. Those within 0.3 eV can differ, since a flatter band nearby can outweigh that state.", "The rest of the states lies in shells that aren't named, such as most elements' outer s, or in no orbital, as between the atoms.", "These states are calculated without spin–orbit coupling, which would split Pb 6p.", "The remaining notes are on the crystal's structure and ground state.", "The gap in r²SCAN is typically 20 to 30% too narrow, by our tests."], "structure": {"cell": {"a": 7.918, "b": 22.61, "c": 10.901}, "sites": [["Pb", "4a", 0, 0, 0], ["Pb", "4b", 0.5, 0, 0], ["Pb", "8e", 0.25, 0.0806, 0.25], ["Pb", "8e", 0.25, 0.2626, 0.25], ["Pb", "8e", 0.25, 0.4202, 0.25], ["Pb", "8f", 0, 0.1651, 0.0007], ["Pb", "8f", 0, 0.1739, 0.5072], ["O", "8f", 0, 0.0756, 0.1054], ["O", "8f", 0, 0.0754, 0.8361], ["O", "8f", 0, 0.0883, 0.4254], ["O", "8f", 0, 0.2434, 0.6692], ["O", "16g", 0.2029, 0.2015, 0.3931], ["O", "16g", 0.2153, 0.0085, 0.6233], ["O", "16g", 0.2236, 0.1547, 0.6255]], "relaxed_in": "r²SCAN", "starting_structure": "a calculated one from the Materials Project"}, "values": {"filled_shells": {"Pb 6s": {"electrons_per_atom": 1.3, "centre_eV": -6.45, "lower_mark_eV": -7.9, "upper_mark_eV": -1.6}, "Pb 6p": {"electrons_per_atom": 0.9, "centre_eV": -3.16, "lower_mark_eV": -4.7, "upper_mark_eV": -1.6}, "O 2p": {"electrons_per_atom": 4.9, "centre_eV": -2.13, "lower_mark_eV": -5.3, "upper_mark_eV": -0.5}}, "shares_within_0.3_eV_of_the_valence_band_top_percent": {"O 2p": 75, "Pb 6s": 21, "Pb 6p": 2, "the rest": 2}, "shares_within_0.3_eV_of_the_conduction_band_bottom_percent": {"O 2p": 51, "Pb 6s": 36, "Pb 6p": 5, "the rest": 8}, "shares_of_the_highest_filled_state_percent": {"O 2p": 71, "Pb 6s": 25, "Pb 6p": 3, "the rest": 1}, "shares_of_the_lowest_empty_state_percent": {"O 2p": 54, "Pb 6s": 39, "Pb 6p": 1, "the rest": 6}}, "ground_state": {"method": "r²SCAN", "program": "our DFT code", "energy_above_hull_meV_per_atom": 53, "magnetic_order": "none"}, "run_times": {"this_property": ["Our DFT code, r²SCAN single point with density of states (64 atoms, 48 k-points, 320-point k-mesh for the density of states): 5.8 min on 16 vCPUs (AMD EPYC)."]}}